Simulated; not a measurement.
{"formula": "Ni8PtSi4B2", "space_group": "I-42m", "property": "Bader charges", "method": {"name": "r²SCAN, with Bader's analysis of the density", "program": "our DFT code", "known_error": "In our tests on over 100 crystals, our DFT code's and VASP's mean charges of an element differed by 0.01 e in the median, and by about 0.3 e at most, in perchlorates, where our DFT code's match a calculation with all the electrons."}, "notes": ["A Bader charge is not an oxidation state: in a salt it's usually smaller, and in an alloy it also counts how the atoms share the space.", "Our own script averages the atoms' charges, and gives any maximum of the density on a bond between two like atoms of a non-metal or metalloid to those atoms.", "Electrons between the atoms, as in an electride, count as an atom's unless the density has a maximum there.", "The values leave out spin–orbit coupling."], "structure": {"cell": {"a": 8.67, "c": 4.189}, "sites": [["Ni", "16j", 0.0775, 0.2988, 0.251], ["Pt", "2a", 0, 0, 0], ["Si", "8i", 0.1629, 0.1629, 0.7039], ["B", "4c", 0, 0.5, 0]], "relaxed_in": "r²SCAN", "starting_structure": "a calculated one, made by putting other elements into a structure from the Materials Project or the Crystallography Open Database and relaxing it with the learned potential PET-OMat"}, "values": {"mean_charges_e": {"Ni": -0.13, "Pt": -1.69, "Si": 0.78, "B": -0.21}, "mean_basin_volumes_Å3": {"Ni": 10.2, "Pt": 21.2, "Si": 10.2, "B": 7.0}}, "ground_state": {"method": "r²SCAN", "program": "our DFT code", "energy_above_hull_meV_per_atom": 0, "magnetic_order": "none"}, "run_times": {"this_property": ["Our DFT code, r²SCAN single point with Bader charges (15 atoms, 648 k-points): 93 s on 4 vCPUs (AMD EPYC)."]}}